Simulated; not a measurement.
{"formula": "Cs3FeO3", "space_group": "P2_1/c", "property": "magnetic ordering temperature, exchange couplings and magnons", "method": {"name": "r²SCAN linear response, with a classical Monte Carlo", "program": "The DFT code and UppASD 6.0.2"}, "notes": ["The spins are turned slightly, with all the electrons free to relax, and the energy is mapped on E = −Σ J e·e over pairs of unit vectors, so a positive J favours parallel spins.", "The response leaves out the U with which the crystal was relaxed.", "The Curie–Weiss temperature is much rougher than an ordering temperature, and can have the wrong sign where couplings compete.", "A coupling's neighbours are the number of such pairs that an atom of its first site has, on average.", "With the same couplings, quantum spins S would have mean-field and Curie–Weiss temperatures (S + 1)/S times as large as these classical ones.", "An element's sites are numbered as they come in the structure.", "The remaining notes are on the crystal's structure and ground state.", "In our tests on oxides, the gap in r²SCAN with a U missed measured ones by 0.5 eV on average, and was about as often too wide as too narrow.", "r²SCAN+U can choose the wrong magnetic order, or give one to a crystal that really has none."], "values": {"neel_temperature_K": null, "mean_field_temperature_K": null, "curie_weiss_temperature_K": -233, "model_keeps_the_order": true, "magnon_bandwidth_meV": null, "mean_spins_with_what_they_induce_μB": {"Fe": 4.92}, "chief_couplings": [{"pair": "Fe–Fe", "distance_Å": 2.77, "neighbours": 1, "spins": "opposed", "J_meV": -59.4}, {"pair": "Fe–Fe", "distance_Å": 6.01, "neighbours": 1, "spins": "opposed", "J_meV": -0.32}, {"pair": "Fe–Fe", "distance_Å": 6.86, "neighbours": 2, "spins": "parallel", "J_meV": -0.05}]}, "structure": {"cell": {"a": 7.324, "b": 12.147, "c": 7.795, "beta": 105.61}, "sites": [["Cs", "4e", 0.0276, 0.2459, 0.3909], ["Cs", "4e", 0.334, 0.0082, 0.6312], ["Cs", "4e", 0.4475, 0.7072, 0.5013], ["Fe", "4e", 0.1584, 0.0103, 0.1433], ["O", "4e", 0.1142, 0.5318, 0.3924], ["O", "4e", 0.2613, 0.6073, 0.7924], ["O", "4e", 0.2982, 0.1382, 0.2168]], "relaxed_in": "r²SCAN+U (U = 2.5 eV on Fe)", "starting_structure": "a calculated one from the Materials Project"}, "ground_state": {"method": "r²SCAN+U", "program": "dft", "energy_above_hull_meV_per_atom": 0, "magnetic_order": "antiferromagnetic"}, "notes_on_the_results": {"notes": ["In this calculation it is an insulator. The moments on O2 (0.27 μB) and O3 (0.28 μB) count as induced, and not as spins. Induced moments are by Hirshfeld's partitioning.", "All of one atom's couplings add up to: Fe +60.0 meV. In such a sum each counts as positive where it favours this order. The model fades them out between 7 and 14 Å, and each sum is of the faded ones, though the chief couplings are given whole. In the model, parallel spins lie 60 meV per spin above this order, with the structure held.", "In the model this order is stable against every small turn, so no spiral, canting or other order lies lower.", "In a classical Monte Carlo (UppASD) it is disordered even at a twenty-fifth of the 232 K of mean field, so no ordering temperature or magnons are given. Its couplings of over a twentieth of the strongest join the spins only into small groups.", "The response is on a k-mesh of 32 points, with a smearing of 0.05 eV.", "For Cr, Mn, Fe and Ni, r²SCAN's couplings are usually too strong (judging by Alaei et al., arXiv:2504.15764). Classical spins order too low, which partly hides that in the temperature."]}, "run_times": {"this_property": ["r²SCAN single point (28 atoms, 24 k-points, spin-polarised, light settings): 24 s on 16 vCPUs (AMD EPYC).", "r²SCAN single point with exchange couplings (28 atoms, 32 k-points, spin-polarised): 7.0 min on 16 vCPUs (Intel Xeon).", "UppASD, classical Heisenberg Monte Carlo temperature scan with the model's ground state and spin waves (4 spins and 134 couplings per cell, supercells of some thousands of spins): 22 s on 2 vCPUs (AMD EPYC).", "Together these used 2.0 vCPU-hours."]}}